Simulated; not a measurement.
{"formula": "KBa2LaF8", "space_group": "I-4m2", "property": "refractive index and optical absorption", "method": {"name": "r²SCAN by independent particles, moved to HSE06's gap, without excitons, local fields, phonons or spin–orbit coupling", "program": "dft", "known_error": "In our tests on 54 crystals with direct gaps over 1.2 eV, it missed the refractive index measured below the gap by 3% on average, while Abbe numbers were about a quarter too high, and absorption near the edge was often only half the measured."}, "notes": ["r²SCAN misplaces the f levels of La, so the transitions from or to them are unreliable.", "The onsets rest on HSE06's gap, which is too narrow in such halides, and leave out excitons, which lower a real edge and so take back part of that error. In our tests on five, that gap lay from 1.5 eV under the measured edge of absorption to 0.3 above it.", "Coordinates of k are in the reciprocal axes of the conventional cell.", "The remaining notes are on the crystal's structure and ground state.", "The gap of a halide in r²SCAN is typically 25 to 35% too narrow, by our tests."], "caution": "Some of these results are doubtful; see the notes after them.", "structure": {"cell": {"a": 6.04, "c": 12.164}, "sites": [["K", "2a", 0, 0, 0], ["Ba", "2b", 0, 0, 0.5], ["Ba", "2c", 0, 0.5, 0.25], ["La", "2d", 0, 0.5, 0.75], ["F", "16j", 0.2309, 0.2613, 0.6342]], "relaxed_in": "r²SCAN", "starting_structure": "a calculated one from the Alexandria database"}, "values": {"refractive_index_at_long_wavelengths": 1.49, "electronic_permittivity": 2.23, "refractive_index_at_589_nm": 1.5, "birefringence_at_long_wavelengths": 0.001, "birefringence_at_589_nm": 0.001, "abbe_number": 91, "onset_of_direct_absorption_at_1_per_μm_eV": 9.01, "onset_above_band_gap_eV": 0.13, "onset_of_direct_absorption_at_10_per_μm_eV": 9.12, "direct_absorption_at_589_nm_per_μm": 0, "efficiency_of_an_ideal_solar_cell_0.5_μm_thick_by_direct_absorption_percent": 0.0}, "ground_state": {"method": "r²SCAN", "program": "dft", "energy_above_hull_meV_per_atom": 12, "magnetic_order": "none"}, "notes_on_the_results": {"notes": ["Every transition is moved up by 1.50 eV, which makes the least direct gap 8.93 eV, as in HSE06. The band gap in HSE06 is 8.89 eV, and without phonons nothing is absorbed between the two.", "The transition across r²SCAN's least direct gap, at the zone-boundary point k = (0.5, 0, 0.5), is forbidden or nearly so: its Kane energy 2|p|²/m is under 0.01 eV. The first transition at that point whose mean Kane energy is 1 eV or more lies 2.06 eV higher.", "The polarisations' onsets lie close together: their spread, from where one reaches 1 per μm to where all do, is 0.02 eV.", "Up to 16 eV, the mean ε₂, smoothed by 0.1 eV, has peaks of 0.79 at 9.3 eV and 3.7 at 12.4 eV.", "Spin–orbit coupling, which is left out, narrows the band gap by 0.05 eV, and may move the onsets by as much."]}, "run_times": {"this_property": ["HSE06 single point with band energies (12 atoms, 3×3×3 k-mesh, bands at 8 k-points): 14 s on 16 vCPUs (AMD EPYC).", "r²SCAN single point with independent-particle optics (12 atoms, 75 k-points, 121 bands, k·p interpolation between the k-points): 40 s on 4 vCPUs (AMD EPYC).", "r²SCAN single point with independent-particle optics (12 atoms, 75 k-points, 1 k-point for the optics, 54 empty bands): 14 s on 4 vCPUs (AMD EPYC).", "Together these used 7.3 vCPU-minutes."]}}